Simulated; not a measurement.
{"material": "amorphous Ge₃₂Sb₁₅Se₂₈Te₂₅", "nominal_atomic_percent": {"Ge": 32.0, "Sb": 15.0, "Se": 28.0, "Te": 25.0}, "how_its_cells_were_made": "A learned potential (a NEP) cooled 6 melts of about 100 atoms (starting temperature 1200 K) at 0.7 K/ps, under 0.3 GPa, and another, PET-MAD, annealed them. VASP, in r²SCAN+rVV10 without spin, then relaxed each glass's atoms and volume at 0 K. The melts were cooled under a load, which was chosen to bring six trial glasses near their measured densities. So fast a quench leaves more disorder than a real glass has, and the composition may really crystallise or unmix.", "cell": "Number 1 of 6. One cell's values scatter about the glass's.", "atoms_in_the_cell": {"Ge": 31, "Sb": 14, "Se": 27, "Te": 24}, "structure": {"method": "A learned potential's quench, last relaxed in r²SCAN+rVV10 by our DFT code.", "cubic_cell_side_angstrom": 14.223, "positions_angstrom": {"Ge": [[12.69, 3.55, 12.55], [7.6, 2.27, 4.55], [0.69, 3.77, 7.87], [12.56, 7.62, 11.86], [10.5, 7.48, 0.13], [1.46, 12.7, 11.23], [7.78, 4.15, 0.65], [9.57, 9.96, 2.79], [0.55, 0.49, 6.58], [10.99, 11.65, 14.14], [9.03, 1.63, 8.17], [12.92, 7.34, 3.23], [12.63, 1.07, 0.35], [2.25, 3.09, 1.7], [3.41, 4.01, 10.25], [4.3, 5.66, 0.64], [5.57, 11.31, 1.66], [12.33, 4.09, 2.57], [2.76, 3.6, 6.54], [6.89, 13.53, 12.56], [6.92, 10.57, 7.5], [9.94, 7.36, 9.16], [1.11, 11.47, 6.02], [9.08, 4.13, 7.58], [1.7, 5.13, 3.24], [9.43, 5.73, 3.79], [1.28, 13.42, 8.77], [5.21, 1.28, 0.92], [8.31, 6.78, 11.02], [9.94, 3.43, 2.75], [0.5, 9.1, 2.96]], "Sb": [[2.66, 0.11, 13.05], [2.99, 6.69, 10.79], [3.7, 12.47, 6.03], [3.96, 8.89, 4.5], [14.12, 6.35, 8.35], [9.52, 11.31, 10.01], [8.85, 13.91, 2.14], [4.5, 2.81, 12.41], [7.11, 12.09, 5.3], [0.57, 11.16, 0.42], [12.21, 0.19, 10.1], [8.69, 2.29, 10.79], [5.84, 10.05, 11.69], [2.21, 9.14, 13.19]], "Se": [[13.91, 2.33, 2.09], [13.95, 1.18, 12.63], [2.03, 7.28, 2.19], [1.57, 13.52, 0.98], [14.2, 5.93, 10.88], [0.86, 9.16, 5.44], [13.84, 13.08, 5.05], [12.51, 6.1, 1.13], [2.29, 4.46, 13.89], [12.04, 13.35, 1.53], [1.44, 2.68, 9.89], [8.55, 11.77, 0.73], [10.09, 2.04, 4.7], [3.65, 13.47, 8.46], [11.84, 8.7, 9.76], [4.72, 12.7, 13.54], [0.39, 11.25, 8.25], [7.74, 4.54, 9.55], [10.85, 2.42, 13.92], [13.66, 5.19, 4.37], [13.3, 2.33, 6.81], [7.03, 11.97, 9.46], [7.48, 1.19, 14.13], [2.39, 7.1, 8.31], [11.76, 10.0, 1.7], [10.91, 5.65, 7.69], [3.17, 5.45, 5.08]], "Te": [[5.96, 1.05, 10.65], [2.89, 10.46, 10.8], [4.3, 9.89, 7.26], [7.53, 5.02, 5.6], [6.02, 13.86, 3.0], [6.66, 9.56, 3.85], [6.1, 5.13, 12.79], [13.52, 11.53, 12.12], [11.69, 2.96, 10.09], [10.71, 13.94, 7.71], [3.13, 11.13, 2.99], [5.57, 3.67, 2.27], [8.86, 8.89, 7.25], [4.83, 3.78, 8.06], [4.88, 8.74, 14.1], [8.79, 9.47, 12.17], [6.97, 0.87, 6.78], [9.96, 13.67, 11.71], [8.18, 6.77, 1.64], [10.51, 5.67, 12.28], [9.85, 12.19, 4.5], [5.57, 7.82, 9.89], [2.59, 1.37, 5.15], [10.78, 7.9, 4.64]]}}, "density": {"method": "The volume that VASP's r²SCAN+rVV10 gave after the learned potential's quench.", "known_error": "It was about 4% under the measured density in 32 chalcogenide glasses and films.", "g_per_cm3": 5.28}, "thermal_conductivity": {"method": "Calculated by the harmonic theory of Allen and Feldman, in r²SCAN+rVV10 without spin, by our plane-wave PAW DFT code. That relaxed the cell's atoms again at its volume, to 0.003 eV/Å, and found its force constants by perturbation theory, at 300 eV and Γ. They were interpolated to 4×4×4 wavevectors, with the long-ranged forces of the Born charges. A mode's diffusivity sums its couplings to the others by the heat flux, and we gave that sum's delta function a Gaussian's standard deviation of 0.36 meV, which is four spacings of the lower half of the modes. The modes have Bose–Einstein statistics, and the structure is frozen at every temperature. Anharmonicity, the long free paths of sound waves, any electrons' heat and a film's interfaces are left out.", "known_error": "It usually reads low, and it failed its check on changes. For about 35 chalcogenide glasses and films at room temperature, it gave a median of about 0.75 of the measured value, and 0.6 to 1.15 for eight in ten. Most bulk selenides read about 0.7, as did Ge₂Sb₂Te₅, the best-measured film, while one laboratory's films and two Te-rich glasses mostly read high. It followed the changes among bulk Ge–Ga–Se glasses, but among like tellurides it did worse than assuming none. Other temperatures are unchecked, and many such glasses soften or crystallise below 600 K.", "at_300_k_w_per_m_k": 0.159, "along_x_y_and_z_at_300_k_w_per_m_k": [0.15, 0.17, 0.158], "by_temperature_w_per_m_k": {"100 K": 0.146, "150 K": 0.154, "200 K": 0.157, "250 K": 0.159, "300 K": 0.159, "400 K": 0.16, "500 K": 0.161, "600 K": 0.161}}, "dielectric_response": {"method": "Perturbation theory in r²SCAN+rVV10 by our DFT code, on one shifted k-point, with the ions' part from the harmonic modes at Γ. One soft mode can dominate that part in a cell.", "known_error": "These weren't checked against measurements, and defect levels in a quenched cell's gap can inflate them. In 99 chalcogenide cells the electronic constant was a median 6% above that of a method in VASP, and the static one 9%. In this cell, the program warned that the k-points may be too few for this response.", "electronic_dielectric_constant": 15.1, "static_dielectric_constant": 29.9, "mean_born_charges_e": {"Ge": 2.3, "Sb": 2.66, "Se": -2.35, "Te": -1.89}}, "run_times": ["r²SCAN+rVV10 relaxation, perturbation theory with a field and Allen–Feldman sums in our DFT code (96 atoms): 692 s on 16 vCPUs (AMD EPYC)."]}